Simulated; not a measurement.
{"formula": "Sc6WO12", "space_group": "R-3", "property": "point defect", "of": {"defect": "W on Sc's site"}, "method": {"name": "HSE06 supercell at one k-point, with the atoms held where r²SCAN left them after a search in PBEsol, and corrected for its size", "program": "VASP 6.6.1, with our DFT code for the band gap and the permittivities, and pydefect 0.10.1 for the correction", "known_error": "This sort of defect wasn't checked systematically, but donors' levels deeper than 0.1 eV were 0.3 eV from measured ones on average, and anion vacancies' 0.5 eV."}, "notes": ["Charges from +3 to −3 were calculated, in a supercell of 114 atoms whose images lie 11.1 Å apart. There, at one mean-value k-point, away from Γ, VASP relaxed 28 defect structures with PBEsol, and then, with r²SCAN, the best at each charge that the defect held. A relaxation stops, often at its first step in the second functional, once it is predicted to gain under 4 meV more in the first or 8 meV in the second, and that gain is counted. One that runs out of steps may have up to 50 meV left. The size correction (after Kumagai and Oba) uses a static permittivity of 23 to 34 by axis.", "Each charge's spin was chosen in PBEsol, at a k-point that splits degenerate levels, so a higher one may be the true one. Only the nearest neighbours are listed, so longer bonds may be left out.", "The remaining notes are on the crystal's structure and ground state.", "In a wide-gap oxide of Ti, V, Nb, Ta, Mo or W, the gap in r²SCAN is typically 0 to 15% below the measured edge of absorption, by our tests."], "caution": "Some of these results are doubtful; see the notes after them.", "structure": {"cell": {"a": 9.242, "c": 8.728}, "sites": [["Sc", "18f", 0.0331, 0.2498, 0.639], ["W", "3a", 0, 0, 0], ["O", "18f", 0.0243, 0.1848, 0.8796], ["O", "18f", 0.0242, 0.2169, 0.3945]], "relaxed_in": "r²SCAN", "starting_structure": "a calculated one from the Materials Cloud three-dimensional crystals database, as copied in the data set Massive Atomic Diversity"}, "values": {"host_band_gap_eV": 4.66, "stable_charges": null, "transition_levels": [{"charges": "+3/+2", "above_valence_band_eV": 3.27, "below_conduction_band_eV": 1.39}, {"charges": "+2/+1", "above_valence_band_eV": 3.53, "below_conduction_band_eV": 1.13}, {"charges": "+1/0", "above_valence_band_eV": 3.66, "below_conduction_band_eV": 1.0}, {"charges": "0/-2", "above_valence_band_eV": null, "below_conduction_band_eV": null}]}, "ground_state": {"method": "r²SCAN", "program": "our DFT code", "energy_above_hull_meV_per_atom": 0, "magnetic_order": "none"}, "notes_on_the_results": {"notes": ["VASP then ran HSE06 on seven of the defect's structures and on the perfect cell, with the atoms held. Those are the states that were stable in r²SCAN or might become so, and the hybrid hasn't tested any other charge. The valence-band top is the perfect cell's highest level, moved by r²SCAN's step from its k-point to the true top, and the gap of 4.7 eV is HSE06's by our DFT code. These values leave out spin–orbit coupling, which narrows the ground state's gap by 0.07 eV.", "The study in r²SCAN has these doubts. The closed shell at a charge of −1 came out unstable beside a stable open one, from whose structure it wasn't started. So a lower form or spin of it may have been missed, and its energy and levels aren't settled. The hybrid ran only on its structures, so a level beside a charge of −1 isn't settled here either.", "As the Fermi level rises through the gap, the defect's charge seems to go from +3 to +2, then +1, then 0, then −2. (+3/+2) lies 3.27 eV above the valence-band top and 1.39 eV below the conduction-band bottom. (+2/+1) lies 3.53 eV above the valence-band top and 1.13 eV below the conduction-band bottom. (+1/0) lies 3.66 eV above the valence-band top and 1.00 eV below the conduction-band bottom. (0/−2) isn't settled, and came out 4.36 eV above the valence-band top and 0.29 eV below the conduction-band bottom. It takes more than one electron at once (negative U), and there the charge −1 lies 0.46 eV higher.", "Counting from the valence-band top, the study from r²SCAN's energies, in the same gap, has (+3/+2) at 3.34 eV; (+2/+1) at 3.50 eV; (+1/0) at 4.06 eV; (0/−2) at 4.14 eV. Not all of that study's levels are settled.", "At a charge of +3, it has 6 O at 1.88 to 2.01 Å, where Sc had 6 O at 2.04 to 2.21 Å. At a charge of +2, with one unpaired electron and 85% of the atoms' spin on one W, it has 6 O at 1.89 to 2.02 Å, where Sc had 6 O at 2.04 to 2.21 Å. At a charge of +1, with two unpaired electrons and 81% of the atoms' spin on one W, it has 6 O at 1.99 to 2.12 Å, where Sc had 6 O at 2.04 to 2.21 Å. At a charge of 0, with one unpaired electron and 85% of the atoms' spin on two W, it has 7 O at 2.01 to 2.24 Å, where Sc had 6 O at 2.04 to 2.21 Å. At a charge of −2, with one unpaired electron and 86% of the atoms' spin on one W, it has 6 O at 2.03 to 2.12 Å, where Sc had 6 O at 2.04 to 2.21 Å (of which 1 O is now 2.99 Å away), and lies 0.7 Å off the site.", "At a charge of −1, HSE06 leaves a force of 0.9 eV/Å, net of any in the perfect cell, on an atom of a localised state that misses being stable by 0.46 eV, so that state might gain up to some tenths of an eV by relaxing.", "Where W has a partly filled d or f shell, its levels are less sure, since its structures and spins are r²SCAN's, and a hybrid too can misplace such a shell. That near the conduction-band bottom, and at so high a charge, (0/−2) may not lie in the gap at all, given the error of the correction for the cell's size.", "The charge +1 is stable by only 0.07 eV, which is within this method's error, so it may not be stable at all. In such a compound of W, HSE06's gap may be too wide as well as too narrow, and the levels' depths err with it."]}, "run_times": {"this_property": ["Our DFT code, HSE06 single point with band energies (19 atoms, 3×3×3 k-mesh, bands at 6 k-points): 71 s on 16 vCPUs (AMD EPYC).", "Our DFT code, r²SCAN single point with band energies (19 atoms, 100 k-points, bands at 4 k-points): 12 s on 4 vCPUs (AMD EPYC).", "Our DFT code, r²SCAN DFPT Γ-point phonons, permittivity and Born charges with their ground state (19 atoms, 54 k-points, further k-points of its own for the field's response): 31 s on 16 vCPUs (AMD EPYC).", "pydefect, finite-size charge corrections, 36 runs: 2 to 5 s each on 4 vCPUs, summing to 1.8 min.", "Its runs, timed or not, include those on the perfect crystal, and the semilocal search for the defect's structures."]}}